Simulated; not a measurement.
{"formula": "SbO(AsO4)", "space_group": "P2_12_12_1", "property": "dielectric response", "method": {"name": "r²SCAN perturbation theory, at 0 K", "program": "dft", "known_error": "In our tests against measurements, in r²SCAN, electronic permittivities of main-group and closed-shell compounds were typically 4% too high (65 crystals), and static ones under 20 were 4% off (85, mostly measured at room temperature)."}, "notes": ["The indices and the reflectance, at normal incidence, hold well below the gap and above the vibrations, and the polarisability is by Clausius and Mossotti's relation. A single permittivity is a mean over directions, and the single index and the reflectance follow from the mean electronic permittivity. The principal indices are listed lowest first, and the birefringence is their spread.", "Tensors have x along a and y in the plane of a and b, and a Born tensor is that of the atom at its site's listed position, with a row for each direction of the field. An element's sites are numbered in the structure's order.", "The listed frequencies are harmonic, at Γ and transverse, with each degenerate set given once. Stability away from Γ wasn't calculated.", "The static permittivity is for a cell that keeps its shape, so it leaves out any part from a piezoelectric strain.", "The values leave out spin–orbit coupling.", "The remaining notes are on the crystal's structure and ground state.", "The gap in r²SCAN is typically 20 to 30% too narrow, by our tests."], "caution": "The crystal's structure or ground state is in some doubt; see the notes after the results.", "values": {"static_permittivity": 7.41, "electronic_permittivity": 3.13, "ionic_permittivity": 4.28, "refractive_index": 1.77, "principal_refractive_indices": [1.748, 1.759, 1.803], "birefringence": 0.055, "reflectance_below_the_gap": 0.077, "electronic_polarisability_Å3_per_formula_unit": 9.89, "static_permittivity_tensor": [[8.44, 0, 0], [0, 6.48, 0], [0, 0, 7.32]], "electronic_permittivity_tensor": [[3.25, 0, 0], [0, 3.06, 0], [0, 0, 3.09]], "born_charges_e": [{"site": "Sb", "mean": 4.96, "tensor": [[5.48, -0.5, -0.21], [1.02, 4.55, 0.34], [-0.3, 0.22, 4.86]]}, {"site": "As", "mean": 3.84, "tensor": [[3.94, -0.15, -0.24], [0.55, 3.75, 1.1], [0.16, 1.15, 3.83]]}, {"site": "O1", "mean": -1.73, "tensor": [[-1.29, 0.13, 0.59], [0.19, -1.23, -0.57], [0.5, -0.51, -2.67]]}, {"site": "O2", "mean": -1.75, "tensor": [[-2.23, -0.48, 0.6], [-0.35, -1.46, 0.26], [0.5, 0.23, -1.55]]}, {"site": "O3", "mean": -1.82, "tensor": [[-2.29, 0.79, -0.75], [0.75, -1.61, 0.67], [-0.83, 0.74, -1.55]]}, {"site": "O4", "mean": -1.79, "tensor": [[-2.25, 0.56, -0.76], [0.71, -1.5, 0.76], [-0.92, 0.69, -1.63]]}, {"site": "O5", "mean": -1.71, "tensor": [[-1.35, -0.56, -0.15], [-0.68, -2.49, -0.43], [-0.28, -0.58, -1.29]]}], "infrared_active_frequencies_cm-1": [96, 109, 120, 126, 140, 147, 155, 164, 168, 173, 193, 202, 202, 217, 219, 225, 235, 240, 245, 265, 292, 298, 304, 315, 315, 321, 330, 348, 350, 355, 402, 408, 416, 438, 449, 449, 468, 474, 483, 507, 508, 510, 536, 546, 580, 738, 771, 772, 799, 806, 808, 837, 838, 857, 875, 888, 899, 930, 934, 955], "permittivity_that_each_adds": [0.0, 0.0, 0.01, 0.03, 0.06, 0.03, 0.02, 0.24, 0.13, 0.0, 0.08, 0.05, 0.03, 0.22, 0.01, 0.66, 0.25, 0.03, 0.11, 0.34, 0.25, 0.04, 0.09, 0.12, 0.0, 0.0, 0.05, 0.03, 0.0, 0.04, 0.01, 0.03, 0.0, 0.04, 0.09, 0.08, 0.0, 0.05, 0.03, 0.0, 0.02, 0.02, 0.11, 0.05, 0.01, 0.01, 0.01, 0.01, 0.25, 0.19, 0.19, 0.02, 0.0, 0.09, 0.01, 0.01, 0.01, 0.01, 0.0, 0.0], "other_optical_frequencies_cm-1": [34, 101, 115, 171, 176, 183, 207, 244, 318, 321, 331, 396, 441, 456, 499, 539, 738, 780, 816, 846, 922], "highest_polar_longitudinal_frequency_cm-1": 959}, "structure": {"cell": {"a": 4.923, "b": 8.789, "c": 9.215}, "sites": [["Sb", "4a", 0.1171, 0.152, 0.3972], ["As", "4a", 0.1069, 0.5291, 0.7879], ["O", "4a", 0.0503, 0.5011, 0.9675], ["O", "4a", 0.0797, 0.8243, 0.0283], ["O", "4a", 0.1778, 0.6123, 0.2454], ["O", "4a", 0.1869, 0.0201, 0.8061], ["O", "4a", 0.2226, 0.706, 0.7494]], "relaxed_in": "r²SCAN", "starting_structure": "a calculated one from the Materials Project"}, "ground_state": {"method": "r²SCAN", "program": "dft", "energy_above_hull_meV_per_atom": 0, "magnetic_order": "none"}, "notes_on_the_results": {"notes": ["Of the 4.28 that the ions add to the mean permittivity, 0.66 comes from the vibration at 225 cm⁻¹ (kinetic energy 62% O, 26% Sb and 12% As). The lowest vibration that adds 0.1 or more is at 164 cm⁻¹ (37% Sb, 34% As and 29% O), and adds 0.24. The polar vibrations' mean frequency, weighted by what each adds and taken over inverse squares, is 260 cm⁻¹.", "The lowest optical vibration's kinetic energy is 39% O, 35% As and 25% Sb, and the highest one's 87% O and 12% As.", "The remaining notes are on the crystal's structure and ground state.", "Only estimates put some other structures of this formula higher, so one may still be lower. They rest partly on a stored DFT result in the DFT code's r²SCAN+rVV10, shifted by a fit to the scale of the DFT code's r²SCAN, and partly on a structure that a learned potential relaxed, and DFT didn't."]}, "run_times": {"this_property": ["r²SCAN DFPT Γ-point phonons, permittivity and Born charges with their ground state (28 atoms, 54 k-points, further k-points of its own for the field's response): 2.5 min on 16 vCPUs (AMD EPYC)."]}}